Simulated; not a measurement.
{"formula": "K2Pa2O5F2", "space_group": "I4/mmm", "property": "orbital make-up of the electronic states", "method": {"name": "r²SCAN, with Löwdin's projections of the states", "program": "our DFT code", "known_error": "In our tests on 61 crystals, our DFT code and VASP agreed within 0.05 eV on a centre and 1 point on a share nine times in ten, but another choice of orbitals often changes a share by 10 to 60% of itself, and typically moves a centre by 0.1 eV, or by 0.3 for an early metal's d and 0.7 for a metal's p."}, "notes": ["Our DFT code projects the states on free atoms' orbitals, made orthogonal by Löwdin's method, and our own script averages over energy, so counts and shares are approximate.", "A shell's centre is the mean energy of the middle 80% of its filled states, over all its element's atoms, and its marks are the means around their 10% and 90% points. Its count includes its share of the bonds, so a formally empty shell has one too.", "What a shell has below the lowest energy that is counted, as in the 2s bands of N, O and F, is left out, so its count can be short.", "Energies are from the valence-band top, and states are counted down to −12 eV, or −17 for K 3p. A shell may have gaps between its marks, so its centre is a mean and needn't be a level. Weight in a distant band can pull a mark far out, and the centre too.", "In reality the 5f states of Pa are much changed by spin–orbit coupling and by correlation, which are left out, so their figures are only a rough guide.", "The shares of the highest filled and the lowest empty state are means over any states that are degenerate with them. Those within 0.3 eV can differ, since a flatter band nearby can outweigh that state.", "The rest of the states lies in shells that aren't named, such as most elements' outer s, or in no orbital, as between the atoms. Most metals' empty p shells aren't projected on, so their neighbours' counts and shares take in part of that weight.", "The d shell of Pa is wide enough to take in part of the neighbours' states, so its weight in the filled states can be too high.", "The remaining notes are on the crystal's structure and ground state.", "Few compounds of Pa have been made, so a missing competing phase is likelier than usual.", "Where empty 5f levels set the gap, that in r²SCAN can be far narrower than a hybrid functional's, and we haven't tested it against measurement.", "With spin–orbit coupling a gap in r²SCAN is usually too narrow, so it needn't be nearer the real one than the gap without."], "structure": {"cell": {"a": 4.253, "c": 22.807}, "sites": [["K", "4e", 0, 0, 0.3107], ["Pa", "4e", 0, 0, 0.0929], ["O", "2a", 0, 0, 0], ["O", "8g", 0, 0.5, 0.1073], ["F", "4e", 0, 0, 0.1961]], "relaxed_in": "r²SCAN", "starting_structure": "a calculated one from the Alexandria database"}, "values": {"filled_shells": {"K 3p": {"electrons_per_atom": 6.0, "centre_eV": -12.27, "lower_mark_eV": -12.3, "upper_mark_eV": -12.2}, "Pa 6d": {"electrons_per_atom": 1.5, "centre_eV": -3.09, "lower_mark_eV": -4.2, "upper_mark_eV": -1.7}, "Pa 5f": {"electrons_per_atom": 1.4, "centre_eV": -2.02, "lower_mark_eV": -3.3, "upper_mark_eV": -0.9}, "O 2p": {"electrons_per_atom": 4.6, "centre_eV": -2.05, "lower_mark_eV": -3.6, "upper_mark_eV": -0.8}, "F 2p": {"electrons_per_atom": 5.6, "centre_eV": -3.72, "lower_mark_eV": -4.3, "upper_mark_eV": -2.7}}, "shares_within_0.3_eV_of_the_valence_band_top_percent": {"O 2p": 79, "Pa 5f": 9, "Pa 6d": 1, "the rest": 10}, "shares_within_0.3_eV_of_the_conduction_band_bottom_percent": {"Pa 5f": 99, "Pa 6d": 1}, "shares_of_the_highest_filled_state_percent": {"O 2p": 82, "Pa 5f": 7, "the rest": 11}, "shares_of_the_lowest_empty_state_percent": {"Pa 5f": 97, "Pa 6d": 3}}, "ground_state": {"method": "r²SCAN", "program": "our DFT code", "energy_above_hull_meV_per_atom": 54, "magnetic_order": "none"}, "notes_on_the_results": {"notes": ["The highest energy at which K 3p holds most of the states is −12.09 eV, and the next band begins 7.55 eV above that."]}, "run_times": {"this_property": ["Our DFT code, r²SCAN single point with density of states (11 atoms, 6×6×6 k-mesh, 13×13×13 k-mesh for the density of states): 16 s on 16 vCPUs (Intel Xeon)."]}}